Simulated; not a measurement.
{"formula": "K4Tb3TmSe8", "space_group": "R-3m", "property": "effective masses", "method": {"name": "r²SCAN+rVV10 without spin–orbit coupling or phonons, as the bare bands' conductivity masses, averaged over each edge's carriers at 300 K", "program": "Our DFT code and BoltzTraP2 26.3.1", "known_error": "We have no test with 4f electrons in the core, and in our tests against HSE06 with spin–orbit coupling, r²SCAN's mean masses were 8% off for the electrons of 12 semiconductors and 13% off for the holes of nine, which were mostly too light."}, "notes": ["A carrier's mass is the harmonic mean over directions.", "The distance to the next band is the least at one k-point, among the states within 0.1 eV of the edge.", "Real 4f levels, which are left out, can lie within the gap, and then take the place of a band edge.", "Spin–orbit coupling splits a degenerate valence top, and can make the holes' density-of-states mass lighter.", "The calculated cell is nearly 4 copies of a smaller one. That folds the bands, so the next band can be the same one, brought from another wavevector.", "The remaining notes are on the crystal's structure and ground state.", "Tb and Tm are calculated as trivalent, with their 4f electrons held in the core, so those moments and levels are left out. Their PAW files are pslibrary's, regenerated with an added f projector that was set by agreement with VASP.", "Tm's empty 4f level may really lie below the conduction band, and narrow the gap.", "The gap in r²SCAN+rVV10 is usually too narrow, unless a real 4f level lies inside it."], "values": {"electron_mass_mₑ": 0.57, "electron_masses_by_direction_mₑ": {"in the ab plane": 0.51, "along c": 0.76}, "electron_density_of_states_mass_mₑ": 0.99, "effective_density_of_conduction_states_at_300_K_per_cm3": 2.5e+19, "distance_to_the_next_conduction_band_eV": 0.01, "hole_mass_mₑ": 0.68, "hole_masses_by_direction_mₑ": {"in the ab plane": 0.49, "along c": 2.9}, "hole_density_of_states_mass_mₑ": 1.3, "effective_density_of_valence_states_at_300_K_per_cm3": 3.9e+19, "distance_to_the_next_valence_band_eV": 0.0}, "structure": {"cell": {"a": 8.334, "c": 22.659}, "sites": [["K", "3a", 0, 0, 0], ["K", "9e", 0.5, 0, 0], ["Tb", "9d", 0.5, 0, 0.5], ["Tm", "3b", 0, 0, 0.5], ["Se", "6c", 0, 0, 0.2364], ["Se", "18h", 0.1647, 0.8353, 0.569]], "relaxed_in": "r²SCAN+rVV10", "starting_structure": "a calculated one from the Alexandria database"}, "ground_state": {"method": "r²SCAN+rVV10", "program": "our DFT code", "energy_above_hull_meV_per_atom": 1, "magnetic_order_without_4f_moments": "none"}, "notes_on_the_results": {"notes": ["Two bands meet at the valence top, to within 5 meV."]}, "run_times": {"this_property": ["Our DFT code, r²SCAN+rVV10 single point with band energies, 6 runs (16 atoms, 25 k-points): from 10 s (bands at 19 k-points) to 67 s (bands at 320 k-points) on 16 vCPUs (Intel Xeon), summing to 4.3 min.", "BoltzTraP2, band interpolation and Boltzmann transport (16 atoms, 6 bands, 541 irreducible k-points): 17 s on 4 vCPUs (AMD EPYC).", "Together these used 70 vCPU-minutes."]}}